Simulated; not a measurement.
{"formula": "Sr2Pt3SnGe4", "space_group": "P-4m2", "property": "electric field gradients and quadrupole couplings", "method": {"name": "r²SCAN", "program": "dft", "known_error": "These runs use's own PAW data, which differ from the ground state's."}, "notes": ["The gradients are for atoms at rest. Vzz is the tensor's principal value of largest size. A coupling is the size of eQVzz/h, for the isotope's tabulated quadrupole moment Q (Stone, IAEA, INDC(NDS)-0833, 2021). A site's number counts its element's sites in the structure's order.", "Spin–orbit coupling is left out, which can move the gradients at and beside Pt and Sn. In our tests it moved some heavy elements' by next to nothing, and Bi's in Bi₂Se₃ by over half."], "caution": "Some of these results are doubtful; see the notes after them.", "values": {"sites": {"Sr": {"Vzz_1e21_V_per_m2": 2.25, "asymmetry": 0.82, "isotope": "87Sr", "quadrupole_coupling_size_MHz": 16.6, "highest_NQR_line_MHz": 2.6}, "Pt1": {"Vzz_1e21_V_per_m2": -11.7, "asymmetry": 0.0, "Vzz_axis": "along c"}, "Pt2": {"Vzz_1e21_V_per_m2": -3.99, "asymmetry": 0.51, "Vzz_axis": "along c (towards a neighbouring Ge)"}, "Sn": {"Vzz_1e21_V_per_m2": -16.7, "asymmetry": 0.0}, "Ge1": {"Vzz_1e21_V_per_m2": -6.67, "asymmetry": 0.0, "isotope": "73Ge", "quadrupole_coupling_size_MHz": 31.6, "highest_NQR_line_MHz": 5.27}, "Ge2": {"Vzz_1e21_V_per_m2": -5.75, "asymmetry": 0.0, "isotope": "73Ge", "quadrupole_coupling_size_MHz": 27.2, "highest_NQR_line_MHz": 4.54}, "Ge3": {"Vzz_1e21_V_per_m2": 4.5, "asymmetry": 0.03, "isotope": "73Ge", "quadrupole_coupling_size_MHz": 21.3, "highest_NQR_line_MHz": 3.55}}}, "structure": {"cell": {"a": 4.412, "c": 10.645}, "sites": [["Sr", "2g", 0, 0.5, 0.2607], ["Pt", "1a", 0, 0, 0], ["Pt", "2g", 0, 0.5, 0.6147], ["Sn", "1b", 0.5, 0.5, 0], ["Ge", "1c", 0.5, 0.5, 0.5], ["Ge", "1d", 0, 0, 0.5], ["Ge", "2g", 0, 0.5, 0.8474]], "relaxed_in": "r²SCAN", "starting_structure": "a calculated one from the Alexandria database"}, "ground_state": {"method": "r²SCAN", "program": "dft", "energy_above_hull_meV_per_atom": 46, "magnetic_order": "none"}, "notes_on_the_results": {"notes": ["By Löwdin's projections in the DFT code, Pt1's d orbitals hold 9.10 electrons, and dxy + dx²−y² − (dxz + dyz)/2 − dz² is +0.03, with z along the axis of Vzz; Pt2's d orbitals hold 8.96 electrons, and dxy + dx²−y² − (dxz + dyz)/2 − dz² is −0.06, with z along the axis of Vzz. These counts move charge from anions to cations, so they compare only between sites with like neighbours, and to about 0.03 electron. A positive imbalance makes Vzz more positive, but uneven p orbitals, which aren't counted, often outweigh it.", "The gradient at Pt1 and Pt2 is what is left of large parts that cancel.", "At Sr, Sn, Ge1, Ge2 and Ge3, a coarser mesh of k-points may change the gradient by up to a quarter, or by 0.04 × 10²¹ V/m² where it is small.", "We haven't compared a gradient at Pt1 and Pt2 with measurement, so the known error doesn't cover it.", "Where the asymmetry is near 1, Vzz's sign and axis say little."]}, "run_times": {"this_property": ["r²SCAN single point with electric field gradients (10 atoms, 1,960 k-points): 1.9 min on 4 vCPUs (Intel Xeon).", "r²SCAN single point with electric field gradients on a coarser k-mesh as a check (10 atoms, 968 k-points): 64 s on 4 vCPUs (Intel Xeon).", "r²SCAN single point (10 atoms, 432 k-points): 57 s on 4 vCPUs (Intel Xeon).", "Together these used 16 vCPU-minutes."]}}